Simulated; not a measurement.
{"formula": "SrAg2Se2", "space_group": "I4/mmm", "property": "refractive index and optical absorption", "method": {"name": "r²SCAN by independent particles, moved to HSE06's gap, without excitons, local fields, phonons or spin–orbit coupling", "program": "dft", "known_error": "In our tests on 54 crystals with direct gaps over 1.2 eV, it missed the refractive index measured below the gap by 3% on average, while Abbe numbers were about a quarter too high, and absorption near the edge was often only half the measured."}, "notes": ["The onsets share the error of HSE06's gap. In our tests on 80 compounds of Cu or Ag, HSE06 missed the measured gap by 0.35 eV on average, and was usually too narrow.", "The remaining notes are on the crystal's structure and ground state.", "r²SCAN puts Cu's and Ag's filled d levels too high, so such a compound's gap is typically 0.6 to 1.1 eV too narrow, and can close."], "caution": "Some of these results are doubtful; see the notes after them.", "structure": {"cell": {"a": 4.061, "c": 14.306}, "sites": [["Ag", "4d", 0, 0.5, 0.25], ["Sr", "2a", 0, 0, 0], ["Se", "4e", 0, 0, 0.3837]], "relaxed_in": "r²SCAN", "starting_structure": "a calculated one from the Alexandria database"}, "values": {"refractive_index_at_long_wavelengths": 2.84, "electronic_permittivity": 8.07, "refractive_index_at_589_nm": 3.25, "refractive_index_at_589_nm_by_polarisation": {"across c": 2.91, "along c": 3.85}, "birefringence_at_long_wavelengths": 0.514, "birefringence_at_589_nm": 0.948, "abbe_number": null, "onset_of_direct_absorption_at_1_per_μm_eV": 1.49, "onset_above_band_gap_eV": 0.24, "onset_of_direct_absorption_at_10_per_μm_eV": 2.37, "direct_absorption_at_589_nm_per_μm": 7.0, "efficiency_of_an_ideal_solar_cell_0.5_μm_thick_by_direct_absorption_percent": 25.3}, "ground_state": {"method": "r²SCAN", "program": "dft", "energy_above_hull_meV_per_atom": 75, "magnetic_order": "none"}, "notes_on_the_results": {"notes": ["Every transition is moved up by 0.32 eV, which makes the least direct gap 1.46 eV, as in HSE06. The band gap in HSE06 is 1.25 eV, and without phonons nothing is absorbed between the two.", "The transition across r²SCAN's least direct gap, at Γ, is allowed: its Kane energy 2|p|²/m is 6.67 eV, as a mean over polarisations (5.2 across c and 9.5 along c). That is summed over the 3 transitions within about 0.03 eV of the lowest.", "The polarisations' onsets lie close together: their spread, from where one reaches 1 per μm to where all do, is 0.04 eV.", "Up to 8 eV, the mean ε₂, smoothed by 0.1 eV, has peaks of 7.6 at 2.8 eV, 7.9 at 4.2 eV, 8.6 at 5.7 eV and 8.5 at 6.8 eV.", "Light of 589 nm lies above the direct gap, so the index there is the real part of a complex one, which we haven't tested and which can change fast with the wavelength. The mean index rises by 0.3607 from 656 to 486 nm, for an Abbe number of 6.2, which doesn't count, since the crystal absorbs at or near those wavelengths.", "Sunlight (AM1.5G) offers 37.7 mA/cm² above the band gap of 1.25 eV, of which a film 500 nm thick on a mirror, with no reflection at its front, absorbs 29.1 by direct transitions. With only the radiative loss of a perfect absorber with that gap, a film's efficiency would be 25.3%.", "The remaining notes are on the crystal's structure and ground state.", "Another structure of this formula, one from OQMD in space group P-3m1, lies 74 meV per atom below the crystal."]}, "run_times": {"this_property": ["HSE06 single point with band energies (5 atoms, 147 k-points, bands at 5 k-points): 43 s on 16 vCPUs (Intel Xeon).", "HSE06 single point (5 atoms, 147 k-points): 18 s on 16 vCPUs (Intel Xeon).", "r²SCAN single point with independent-particle optics (5 atoms, 288 k-points, 144-point k-mesh for the optics, 68 bands, k·p interpolation between the k-points): 36 s on 4 vCPUs (Intel Xeon).", "r²SCAN single point with independent-particle optics (5 atoms, 288 k-points, 1 k-point for the optics, 14 empty bands): 13 s on 4 vCPUs (Intel Xeon).", "Together these used 20 vCPU-minutes."]}}